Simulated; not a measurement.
{"formula": "Mg3MoO6", "space_group": "R3", "property": "band gap's change with temperature", "method": {"name": "the non-adiabatic theory of Allen, Heine and Cardona, with r²SCAN's electrons and harmonic phonons from displaced atoms in a supercell, and a learned potential's thermal expansion", "program": "VASP 6.6.1, with our DFT code for the Born charges, the electronic permittivity and the expansion's effect on the gap; UPET 0.3.1 for the learned potentials; phonopy 4.13.0 to test the phonons; and our own scripts for the force constants, the longest polar waves, Fröhlich's estimate and the expansion", "known_error": "In our tests on tetrahedral group IV, III–V and II–VI semiconductors, 12 slopes near 300 K were typically 12% off measurement, mostly too gentle, and 15 zero-point shifts 40% off (most against the values in Miglio et al., arXiv:2011.12765), mostly too large in size, but other crystals may err far more: in LiH the method missed nearly all of the gap's measured fall from 0 to 300 K."}, "notes": ["Each shift, and each change of the cell, is from the static crystal, whose atoms are at rest. A band edge's shift is positive upward in energy. The edges' wave vectors are the ground state's, and a real or warm crystal may order its valleys otherwise. Excitons, spin–orbit coupling and the phonons' anharmonicity are left out.", "The thermal expansion is by the quasi-harmonic approximation to first order, in the learned potential PET-OMAD, on a structure that the potential relaxed and DFT didn't. Its strains are put on the cell that is given, and DFT gives their effect on the gap.", "Such potentials' expansions are typically 10 to 20% off measurement, and sometimes far more, and they often err on which axis expands more.", "The phonons were calculated in one supercell, of 80 atoms and with one wave vector for its electrons, and interpolated to a mesh of 16×16×16, with a correction for longer polar waves.", "A broadening of the levels by 20 meV leaves the polar phonons' part of the slope unsure by about 20%, and usually too steep.", "The interpolation has the atoms' dipoles but not their quadrupoles, which overstates the piezoelectric coupling to sound, and can steepen the gap's fall by a few hundredths of a meV/K.", "Fröhlich's binding, αħω, is what the field of the polar phonons alone would give a carrier at its band edge, and is only for comparison. Its mass is the square of the mean of √m over directions and over the edge's bands, a polar phonon's energy from the edge.", "A band edge's k is in the reciprocal vectors of the cell that is given.", "The gap at 300 K is the ground state's gap plus the shift, so it has that gap's error.", "The remaining notes are on the crystal's structure and ground state.", "The gap in r²SCAN is typically 20 to 30% too narrow, by our tests."], "values": {"slope_at_300_K_meV_per_K": -0.94, "zero_point_shift_meV": -719, "shift_at_300_K_meV": -853, "change_from_0_to_300_K_meV": -134, "band_gap_at_300_K_in_r²SCAN_eV": 1.96, "by_vibrations_at_a_fixed_lattice": {"slope_at_300_K_meV_per_K": -0.87, "zero_point_shift_meV": -704, "shift_at_300_K_meV": -825}, "by_thermal_expansion": {"slope_at_300_K_meV_per_K": -0.07, "zero_point_shift_meV": -15, "shift_at_300_K_meV": -28}, "valence_edge_at_a_fixed_lattice": {"at": "a point near k = (0, 0, 0.75)", "slope_at_300_K_meV_per_K": 0.57, "zero_point_shift_meV": 367, "shift_at_300_K_meV": 451}, "conduction_edge_at_a_fixed_lattice": {"at": "the zone-boundary point k = (0.5, 0, 0.5)", "slope_at_300_K_meV_per_K": -0.3, "zero_point_shift_meV": -337, "shift_at_300_K_meV": -374}, "frohlich_coupling": {"hole": 3.9, "electron": 3.9}, "frohlich_binding_meV": {"hole": 318, "electron": 319}, "frohlich_mass_m_e": {"hole": 2.8, "electron": 2.8}, "mean_electronic_permittivity": 4.3, "mean_static_permittivity": 17.0, "mean_polar_phonon_meV": 82, "mean_phonon_meV": 49, "rms_displacement_along_one_axis_pm": {"O": {"0 K": 5.4, "300 K": 7.4}, "Mg": {"0 K": 5.0, "300 K": 7.4}, "Mo": {"0 K": 3.1, "300 K": 5.7}}, "volume_change_in_a_learned_potential_percent": {"0 K": 1.23, "300 K": 2.0}, "axes_change_at_300_K_in_a_learned_potential_percent": {"a": 0.5, "c": 0.99}}, "structure": {"cell": {"a": 5.125, "c": 13.8}, "sites": [["Mg", "3a", 0, 0, 0], ["Mg", "3a", 0, 0, 0.2163], ["Mg", "3a", 0, 0, 0.505], ["Mo", "3a", 0, 0, 0.7085], ["O", "9b", 0.034, 0.3337, 0.7737], ["O", "9b", 0.0453, 0.6736, 0.2799]], "relaxed_in": "r²SCAN", "starting_structure": "a calculated one from the Alexandria database"}, "ground_state": {"method": "r²SCAN", "program": "our DFT code", "energy_above_hull_meV_per_atom": 44, "band_gap_eV": 2.82, "magnetic_order": "none"}, "notes_on_the_results": {"notes": ["A second learned potential, PET-MAD, gives its own expansion, likewise of a structure that it relaxed, which moves the gap by −7 meV at 0 K and −11 meV at 300 K, with a slope of −0.023 meV/K.", "Halving that mesh moves the shifts at 0 and 300 K by 2 and 2 meV, and the slope by 0.01 meV/K.", "In VASP's runs for the vibrations, the gap between the wave vectors of the ground state's edges is 2.80 eV before any shift."]}, "run_times": {"this_property": ["Our DFT code, r²SCAN single point, 8 runs (10 atoms): from 9 s (162 k-points) to 15 s (432 k-points) on 4 vCPUs (AMD EPYC), summing to 1.8 min.", "Our DFT code, r²SCAN DFPT permittivity and Born charges with their ground state (10 atoms, 162 k-points, further k-points of its own for the field's response): 9 s on 16 vCPUs (AMD EPYC).", "The learned potential PET-OMAD, relaxation, and quasi-harmonic phonons in supercells (10-atom unit cell): 96 s on 4 vCPUs (AMD EPYC).", "Our DFT code, r²SCAN single point with band energies, 7 runs (10 atoms, 98 k-points): from 9 s (bands at 44 k-points) to 11 s (bands at 53 k-points) on 4 vCPUs (AMD EPYC), summing to 69 s.", "The learned potential PET-MAD, relaxation, and quasi-harmonic phonons in supercells (10-atom unit cell): 2.2 min on 4 vCPUs (AMD EPYC).", "Our DFT code, r²SCAN single point with band energies, 6 runs (10 atoms, 98 k-points): from 6 s (bands at 3 k-points) to 8 s (bands at 15 k-points) on 4 vCPUs (AMD EPYC), summing to 43 s."]}}